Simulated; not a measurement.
{"fragment": "OSiO", "formula": "SiO2", "face": "NiSi₂(111)", "about": "Part of a survey of atoms and small clusters of C, B, Si and P, some with N or O, which a precursor or co-reactant might leave in the thermal atomic layer deposition of NiSi2 on itself. The slab was cut from the crystal at rev-vdW-DF2's lattice (a = 5.437 Å), and is 10.9 Å thick, with its lowest 50% of atoms held and Si outermost. In rev-vdW-DF2 it had the lowest surface energy of 18 endings of 9 low-index faces that aren't polar, each in its smallest cell, at chemical potentials midway between those of the film's equilibria with its two neighbouring solids. In rev-vdW-DF2's tests of this slab with Cl, CO and an adatom, a finer k-mesh than the energies' moved an energy of adsorption by up to 0.02 eV (2.5%), a wider cell (where the site was the same) by 0.009 eV (1.1%), and more held layers by 0.01 eV (1.2%), where the percentages are of those energies' mean size.", "method": "Plane-wave PAW DFT. rev-vdW-DF2 made the structures and vibrations, from starts that learned potentials proposed, and r²SCAN+rVV10, optB88-vdW and RPBE are single points on those structures. optB88-vdW is close kin to rev-vdW-DF2, so their agreement shows little, and RPBE has no dispersion, so it binds large fragments too weakly. A star marks what is adsorbed. Each fragment is alone in its cell on a clean face, where a film that grows is crowded and rough. Energies are electronic, with no zero-point energy unless they say so. The slab is Ni36Si72, with its lowest 54 atoms held, in a cell of 1.15 nm² by 27.5 Å, with a dipole correction. Its k-mesh is 2×2 shifted for structures and 3×3 shifted for energies, which are extrapolated from a Gaussian smearing of 0.2 eV. Each energy had a search for lower electronic states. rev-vdW-DF2's also tested for a magnet, and the other methods have spin only where it found one. Free molecules and solids were relaxed in rev-vdW-DF2 too, in cells and meshes of their own, and each method has one cutoff for them and the slab. Atoms count as bonded within 1.22 times the sum of their covalent radii plus 0.1 Å, and hollows of different stacking aren't told apart. Wavenumbers are with the slab held still, so by the reduced mass the stretch of a bond to one of its atoms is too low, by up to about half where that atom is much the lighter.", "search": "The learned potential PET-MAD relaxed 112 starts, which were made by docking it at random sites. It then tried 64 changes to the lowest. Another learned potential relaxed 144 more starts. DFT relaxed 2 of the proposed structures.", "known_errors": ["Against 9 binding energies of H, O and small molecules on Ru, Rh and Ir, derived from measurements, the mean absolute error was 0.33 eV (29% of the mean size) in rev-vdW-DF2, 0.49 (43%) in r²SCAN+rVV10, 0.33 (29%) in optB88-vdW and 0.29 (25%) in RPBE. In rev-vdW-DF2, all of them were too strong. RPBE's error is mostly that of NH₃ and two alkanes, which it binds too weakly or not at all. In rev-vdW-DF2, 7 differences between them of over 0.2 eV (0.61 on average) were 25% off, and 100% had the right sign. So rev-vdW-DF2 missed our pass mark (0.2 eV and 25%, with differences under 50% off and 85% right in sign). Trends between faces are barely tested. No measured case had a halogen, a precursor or a large ligand, or was on Mo or a compound.", "No measured case had B, Si, P, a bare cluster or a C–C scission, and the error in an energy of formation grows with each atom.", "A random 75 early fragments were searched again, about three times as hard and from another seed. In rev-vdW-DF2 that found a state over 0.1 eV lower (3% of a mean formation energy) in 6 of them, by at most 0.8 eV. The larger ones among them had had about 50 to 65 starts on PET-MAD, where later ones have 112."], "formation_energy_eV": {"reaction": "2 H2O(g) + SiH4(g) → OSiO* + 4 H2(g)", "rev-vdW-DF2": -2.72, "r²SCAN+rVV10": -2.9, "optB88-vdW": -2.84, "RPBE": -1.91, "range": "0.99 eV, 38% of their mean size (0.18 eV without RPBE)", "signs": "agree"}, "in_rev-vdW-DF2": {"bonded": "O to 1 Si (×2); Si to 1 Ni and 3 Si", "bonds_to_the_slab_Å": {"O1–Si(s)": [1.72], "Si2–Ni(s)": [2.28], "Si2–Si(s)": [2.37, 2.61, 2.61], "O3–Si(s)": [1.72]}, "own_bonds_Å": {"O1–Si2": 1.67, "Si2–O3": 1.67}, "bader_charge_e": -1.44, "bader_charges_e": {"O1": -1.6, "Si2": 1.77, "O3": -1.6}, "work_function_eV": {"clean": 4.74, "with_it": 4.92}, "d_band_centre_of_the_bonded_atoms_when_clean_eV": -2.67, "largest_move_of_a_slab_atom_Å": 0.22, "poses_and_their_eV_above_it_on_the_structures_mesh": [["O to 1 Si (×2); Si to 1 Ni and 3 Si", 0.0], ["O to 1 Si (×2)", 0.28]], "structure_Å": "O1 0.00 0.00 1.66; Si2 -1.42 0.82 1.33; O3 -1.41 2.45 1.66; Si(s) 0.62 -0.22 0.07; Ni(s) -1.26 0.91 -0.94; Si(s) -3.19 -0.21 0.12; Si(s) -1.30 3.09 0.07"}, "run_times": ["a search for a fragment's poses with the learned potential PET-MAD (111 atoms): 775 s on 16 vCPUs (AMD EPYC).", "relaxations with a learned potential, and not DFT (111 atoms): 9 s on one shared H100.", "rev-vdW-DF2 relaxation of a slab, 3 runs (108 to 111 atoms): 33 to 111 s each on 16 vCPUs (AMD EPYC, Intel Xeon).", "rev-vdW-DF2 single point on a slab, with a search for lower electronic states, 3 runs (108 to 111 atoms): 26 to 305 s each on 16 vCPUs (AMD EPYC).", "r²SCAN+rVV10 single point on a slab, with a search for lower electronic states, 2 runs (108 to 111 atoms): 128 to 186 s each on 16 vCPUs (AMD EPYC).", "optB88-vdW single point on a slab, with a search for lower electronic states, 2 runs (108 to 111 atoms): 47 to 87 s each on 16 vCPUs (AMD EPYC, Intel Xeon).", "RPBE single point on a slab, with a search for lower electronic states, 2 runs (108 to 111 atoms): 45 to 49 s each on 16 vCPUs (AMD EPYC, Intel Xeon).", "rev-vdW-DF2 force constants of an adsorbate by finite differences in the DFT code (111 atoms): 841 s on 16 vCPUs (Intel Xeon)."]}